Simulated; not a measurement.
{"formula": "C6H15BrN2O4", "space_group": "P2_1", "property": "Bader charges", "method": {"name": "r²SCAN+rVV10, with Bader's analysis of the density", "program": "our DFT code", "known_error": "In our tests on over 100 crystals, our DFT code's and VASP's mean charges of an element differed by 0.01 e in the median, and by about 0.3 e at most, in perchlorates, where our DFT code's match a calculation with all the electrons."}, "notes": ["Sites are numbered by element in the order of the structure's list, and are given only where an element's atoms differ by 0.05 e or more.", "A Bader charge is not an oxidation state: in a salt it's usually smaller, and in an alloy it also counts how the atoms share the space.", "Our own script averages the atoms' charges, and gives any maximum of the density on a bond between two like atoms of a non-metal or metalloid to those atoms.", "The remaining notes are on the crystal's structure and ground state.", "In a crystal of molecules, the gap in r²SCAN+rVV10 was typically 35 to 45% narrower than by G₀W₀ in our tests."], "structure": {"cell": {"a": 9.123, "b": 5.158, "c": 11.088, "beta": 91.1}, "sites": [["C", "2a", 0.1182, 0.0384, 0.3869], ["C", "2a", 0.1166, 0.0037, 0.8859], ["C", "2a", 0.2761, 0.9729, 0.3601], ["C", "2a", 0.2692, 0, 0.9432], ["C", "2a", 0.2974, 0.7023, 0.3086], ["C", "2a", 0.2959, 0.2356, 0.0233], ["H", "2a", 0.0519, 0.0183, 0.305], ["H", "2a", 0.0357, 1.0065, 0.9568], ["H", "2a", 0.0745, 0.9094, 0.4556], ["H", "2a", 0.1005, 0.1751, 0.8293], ["H", "2a", 0.1104, 0.2383, 0.4187], ["H", "2a", 0.0978, 0.8312, 0.8308], ["H", "2a", 0.2208, 0.4651, 0.1764], ["H", "2a", 0.285, 0.826, 0.998], ["H", "2a", 0.3177, 0.1094, 0.2938], ["H", "2a", 0.351, 0.8527, 0.5307], ["H", "2a", 0.3485, 0.174, 0.5138], ["H", "2a", 0.3804, 0.1596, 0.7982], ["H", "2a", 0.3708, 0.8362, 0.7941], ["H", "2a", 0.4794, 0.9984, 0.4478], ["H", "2a", 0.4864, -0.0175, 0.894], ["O", "2a", 0.2062, 0.6542, 0.2212], ["O", "2a", 0.2176, 0.2422, 0.1164], ["O", "2a", 0.3943, 0.5564, 0.3475], ["O", "2a", 0.3883, 0.401, 0.9933], ["N", "2a", 0.37, 0.0016, 0.4702], ["N", "2a", 0.3845, -0.0056, 0.85], ["Br", "2a", 0.2962, 0.5065, 0.6546]], "relaxed_in": "r²SCAN+rVV10", "starting_structure": "a measured one from the Crystallography Open Database"}, "values": {"mean_charges_e": {"C": 0.67, "H": 0.27, "O": -1.27, "N": -1.13, "Br": -0.72}, "charges_of_unlike_sites_e": {"C1": -0.01, "C2": -0.02, "C3": 0.29, "C4": 0.29, "C5": 1.73, "C6": 1.75, "H1": 0.08, "H2": 0.06, "H3": 0.02, "H4": 0.04, "H5": 0.02, "H6": 0.04, "H7": 0.66, "H8": 0.11, "H9": 0.12, "H10": 0.47, "H11": 0.47, "H12": 0.47, "H13": 0.47, "H14": 0.47, "H15": 0.52}, "mean_basin_volumes_Å3": {"C": 7.4, "H": 4.8, "O": 17.1, "N": 12.3, "Br": 41.1}}, "ground_state": {"method": "r²SCAN+rVV10", "program": "our DFT code", "energy_above_hull_meV_per_atom": 99, "magnetic_order": "none"}, "notes_on_the_results": {"notes": ["The basins leave out 4% of the cell, where the density is under 0.001 electrons per bohr³.", "The remaining notes are on the crystal's structure and ground state.", "Its volume ends 5% smaller than in the measured structure from which it began. The calculation leaves out thermal and zero-point expansion."]}, "run_times": {"this_property": ["Our DFT code, r²SCAN+rVV10 single point with Bader charges (56 atoms, 84 k-points): 40 s on 16 vCPUs (AMD EPYC)."]}}